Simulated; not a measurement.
{"formula": "CsLaMgTe3", "space_group": "Cmcm", "property": "Bader charges", "method": {"name": "r²SCAN+rVV10, with Bader's analysis of the density", "program": "our DFT code", "known_error": "In our tests on over 100 crystals, our DFT code's and VASP's mean charges of an element differed by 0.01 e in the median, and by about 0.3 e at most, in perchlorates, where our DFT code's match a calculation with all the electrons."}, "notes": ["Sites are numbered by element in the order of the structure's list, and are given only where an element's atoms differ by 0.05 e or more.", "A Bader charge is not an oxidation state: in a salt it's usually smaller, and in an alloy it also counts how the atoms share the space.", "Our own script averages the atoms' charges, and gives any maximum of the density on a bond between two like atoms of a non-metal or metalloid to those atoms.", "The values leave out spin–orbit coupling.", "The remaining notes are on the crystal's structure and ground state.", "The gap in r²SCAN+rVV10 is typically 20 to 30% too narrow, by our tests.", "With spin–orbit coupling a gap in r²SCAN+rVV10 is usually too narrow, so it needn't be nearer the real one than the gap without."], "values": {"mean_charges_e": {"Cs": 0.79, "La": 1.75, "Mg": 1.59, "Te": -1.38}, "charges_of_unlike_sites_e": {"Te1": -1.44, "Te2": -1.35}, "mean_basin_volumes_Å3": {"Cs": 40.9, "La": 23.5, "Mg": 7.4, "Te": 55.6}}, "structure": {"cell": {"a": 4.676, "b": 16.559, "c": 12.324}, "sites": [["Cs", "4c", 0, 0.2568, 0.25], ["La", "4a", 0, 0, 0], ["Mg", "4c", 0, 0.5396, 0.25], ["Te", "4c", 0, 0.9402, 0.25], ["Te", "8f", 0, 0.3723, 0.5592]], "relaxed_in": "r²SCAN+rVV10", "starting_structure": "a calculated one from the Alexandria database"}, "ground_state": {"method": "r²SCAN+rVV10", "program": "our DFT code", "energy_above_hull_meV_per_atom": 8, "magnetic_order": "none"}, "run_times": {"this_property": ["Our DFT code, r²SCAN+rVV10 single point with Bader charges (12 atoms, 96 k-points): 84 s on 4 vCPUs (Intel Xeon)."]}}